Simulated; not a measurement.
{"formula": "Ti6Ga2As", "space_group": "P-62m", "property": "Bader charges", "method": {"name": "r²SCAN, with Bader's analysis of the density", "program": "our DFT code", "known_error": "In our tests on over 100 crystals, our DFT code's and VASP's mean charges of an element differed by 0.01 e in the median, and by about 0.3 e at most, in perchlorates, where our DFT code's match a calculation with all the electrons."}, "notes": ["Sites are numbered by element in the order of the structure's list, and are given only where an element's atoms differ by 0.05 e or more.", "A Bader charge is not an oxidation state: in a salt it's usually smaller, and in an alloy it also counts how the atoms share the space.", "Our own script averages the atoms' charges, and gives any maximum of the density on a bond between two like atoms of a non-metal or metalloid to those atoms.", "Electrons between the atoms, as in an electride, count as an atom's unless the density has a maximum there."], "structure": {"cell": {"a": 7.011, "c": 3.45}, "sites": [["Ti", "3f", 0.2642, 0, 0], ["Ti", "3g", 0.6038, 0, 0.5], ["Ga", "2c", "1/3", "2/3", 0], ["As", "1b", 0, 0, 0.5]], "relaxed_in": "r²SCAN", "starting_structure": "a calculated one from the Alexandria database"}, "values": {"mean_charges_e": {"Ti": 0.94, "Ga": -1.77, "As": -2.12}, "charges_of_unlike_sites_e": {"Ti1": 0.88, "Ti2": 1.01}, "mean_basin_volumes_Å3": {"Ti": 12.9, "Ga": 23.2, "As": 23.1}}, "ground_state": {"method": "r²SCAN", "program": "our DFT code", "energy_above_hull_meV_per_atom": 7, "magnetic_order": "none"}, "run_times": {"this_property": ["Our DFT code, r²SCAN single point with Bader charges (9 atoms, 686 k-points): 37 s on 4 vCPUs (AMD EPYC)."]}}